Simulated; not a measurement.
{"series": "Si on Zr's site in different crystals", "what_changes": "the host, in order of its band gap", "about": "These values are gathered from the members' own records, and the series may have further members that aren't given here. A pair of members is compared in the methods that have both. The methods disagree on it if two put it in opposite orders, each by more than any stated margin, and it's otherwise too close to tell if one is within that margin. Signs are counted likewise. A percentage is null where the mean size is within the margin. Agreement between methods doesn't show that they're right.", "quantities": [{"quantity": "the donor level, at which it stops being positive, in eV below the conduction-band bottom", "methods_and_checks": ["Each member is one guest atom in a supercell at one k-point, corrected for the cell's size, and usually by a larger cell in r²SCAN, which in narrow gaps has four. With VASP its structures were searched for in PBEsol and relaxed in r²SCAN, with rVV10 where that is named. The hybrids HSE06 and DD-RSH-CAM, in our DFT code, start mainly from those and from each other's, and r²SCAN's levels are set against HSE06's band edges, so the three aren't independent. Spin–orbit coupling is left out. Where an element has several sites, members may be on different ones. A value that isn't settled is left out, and the members' own records have further doubts. On 104 measured levels r²SCAN was 14% of the gap off on average, which passed our mark. It missed on 3d metals on a site and in Ge. On 105 measured levels HSE06 was 13% of the gap off on average, which passed our mark. It missed on 3d metals on a site, on interstitials and in Ge. On 98 measured levels DD-RSH-CAM was 16% of the gap off on average, which passed our mark. It missed on 3d metals on a site, on interstitials, in Ge, on single acceptors, on interstitial hydrogen and on 3d metals. The tests of the method as it's run here weren't blind: the calculation, and our rules for which values count, were refined after results on those cases had been seen, though nothing was fitted to them. In earlier blind tests against measurement, all three passed our mark on hydrogen and missed it on single donors, and r²SCAN passed it on 3d metals and missed it on single acceptors. A level in the gap is never negative, so the tally of signs says nothing here."], "members": [{"member": "Pb2ZrTiO6 (R3m)", "note": "It is (+2/0) in r²SCAN. It isn't settled in HSE06 and DD-RSH-CAM.", "r²SCAN": 3.42}, {"member": "ZrO2 (P2_1/c)", "note": "None is counted, though there may be one, in r²SCAN. It isn't settled in HSE06 and DD-RSH-CAM."}, {"member": "HfZrO4 (Cmmm)", "note": "It is (+4/0) in HSE06. It rests on a trapped carrier's orbital in r²SCAN.", "r²SCAN": 4.3, "HSE06": 4.62, "DD-RSH-CAM": 4.72}, {"member": "HfZrO4 (P-1)", "note": "It is (+2/0) in each method.", "r²SCAN": 4.39, "HSE06": 4.22, "DD-RSH-CAM": 4.52}, {"member": "ZrO2 (Pca2_1)", "note": "None is counted, though there may be one, in r²SCAN. It isn't settled in HSE06 and DD-RSH-CAM."}, {"member": "HfZrO4 (P2_1)", "note": "None is counted, though there may be one, in r²SCAN. It isn't settled in HSE06 and DD-RSH-CAM."}], "agreement": {"margin": 0.05, "all methods": {"on_each_member's_sign": {"agree": 2, "disagree": 0}, "on_each_pair's_order": {"agree": 0, "disagree": 1}}, "HSE06 against r²SCAN": {"on_each_member's_sign": {"agree": 2, "disagree": 0}, "on_each_pair's_order": {"agree": 0, "disagree": 1}, "mean_difference": 0.075, "mean_absolute_difference_as_percent_of_the_mean_size": 5.6, "mean_absolute_difference_in_changes_between_members_as_percent_of_their_mean_size": 544.4}, "DD-RSH-CAM against r²SCAN": {"on_each_member's_sign": {"agree": 2, "disagree": 0}, "on_each_pair's_order": {"agree": 0, "disagree": 1}, "mean_difference": 0.275, "mean_absolute_difference_as_percent_of_the_mean_size": 6.3, "mean_absolute_difference_in_changes_between_members_as_percent_of_their_mean_size": 322.2}}}, {"quantity": "the acceptor level, at which it turns negative, in eV above the valence-band top", "methods_and_checks": ["Each member is one guest atom in a supercell at one k-point, corrected for the cell's size, and usually by a larger cell in r²SCAN, which in narrow gaps has four. With VASP its structures were searched for in PBEsol and relaxed in r²SCAN, with rVV10 where that is named. The hybrids HSE06 and DD-RSH-CAM, in our DFT code, start mainly from those and from each other's, and r²SCAN's levels are set against HSE06's band edges, so the three aren't independent. Spin–orbit coupling is left out. Where an element has several sites, members may be on different ones. A value that isn't settled is left out, and the members' own records have further doubts. On 104 measured levels r²SCAN was 14% of the gap off on average, which passed our mark. It missed on 3d metals on a site and in Ge. On 105 measured levels HSE06 was 13% of the gap off on average, which passed our mark. It missed on 3d metals on a site, on interstitials and in Ge. On 98 measured levels DD-RSH-CAM was 16% of the gap off on average, which passed our mark. It missed on 3d metals on a site, on interstitials, in Ge, on single acceptors, on interstitial hydrogen and on 3d metals. The tests of the method as it's run here weren't blind: the calculation, and our rules for which values count, were refined after results on those cases had been seen, though nothing was fitted to them. In earlier blind tests against measurement, all three passed our mark on hydrogen and missed it on single donors, and r²SCAN passed it on 3d metals and missed it on single acceptors. A level in the gap is never negative, so the tally of signs says nothing here."], "members": [{"member": "Pb2ZrTiO6 (R3m)", "note": "None is counted, though there may be one, in r²SCAN. It isn't settled in HSE06 and DD-RSH-CAM."}, {"member": "ZrO2 (P2_1/c)", "r²SCAN": 4.62, "HSE06": 4.72, "DD-RSH-CAM": 5.37}, {"member": "HfZrO4 (Cmmm)", "note": "None is counted, though there may be one, in r²SCAN. It isn't settled in HSE06 and DD-RSH-CAM."}, {"member": "HfZrO4 (P-1)", "r²SCAN": 4.52, "HSE06": 4.7, "DD-RSH-CAM": 5.37}, {"member": "ZrO2 (Pca2_1)", "note": "It is (0/−2) in HSE06 and DD-RSH-CAM.", "r²SCAN": 4.79, "HSE06": 4.89, "DD-RSH-CAM": 5.52}, {"member": "HfZrO4 (P2_1)", "r²SCAN": 4.79, "HSE06": 4.94, "DD-RSH-CAM": 5.55}, {"member": "ZrO2 (P4_2/nmc)", "note": "It is (0/−2) in each method. It has no larger supercell.", "r²SCAN": 5.54, "HSE06": 5.52, "DD-RSH-CAM": 6.1}], "agreement": {"margin": 0.05, "all methods": {"on_each_member's_sign": {"agree": 5, "disagree": 0}, "on_each_pair's_order": {"agree": 8, "disagree": 0, "too_close_to_tell": 2}}, "HSE06 against r²SCAN": {"on_each_member's_sign": {"agree": 5, "disagree": 0}, "on_each_pair's_order": {"agree": 8, "disagree": 0, "too_close_to_tell": 2}, "mean_difference": 0.102, "mean_absolute_difference_as_percent_of_the_mean_size": 2.3, "mean_absolute_difference_in_changes_between_members_as_percent_of_their_mean_size": 20.4}, "DD-RSH-CAM against r²SCAN": {"on_each_member's_sign": {"agree": 5, "disagree": 0}, "on_each_pair's_order": {"agree": 8, "disagree": 0, "too_close_to_tell": 2}, "mean_difference": 0.73, "mean_absolute_difference_as_percent_of_the_mean_size": 15.0, "mean_absolute_difference_in_changes_between_members_as_percent_of_their_mean_size": 27.6}}}, {"quantity": "formation energy from the elements at 0 K, with the Fermi level in mid-gap, in eV", "methods_and_checks": ["The guest comes from its element at 0 K, and any atom that it replaces returns to its own, so no compound limits their chemical potentials. The Fermi level is in the middle of HSE06's gap, and each method has its own lowest charge there. The elements have r²SCAN's structures and magnetic orders in each method, but for weak moments and moves worth under 0.05 eV, and any change that r²SCAN found in a larger supercell is added in each. Unless it's noted otherwise, the r²SCAN and rev-vdW-DF2 values are VASP's, shifted by our DFT code's difference from it on single points in r²SCAN. The HSE06 value comes from the same code and supercells as its levels, with no dispersion forces. The rev-vdW-DF2 value comes from single points in VASP on r²SCAN's structures and spins, at each charge within 0.5 eV of the lowest in r²SCAN. HSE06's and rev-vdW-DF2's formation energies haven't been checked against measurements."], "members": [{"member": "Pb2ZrTiO6 (R3m)", "note": "HSE06's value rests on elemental Zr, and a hybrid is poorly suited to a metal with partly filled d bands.", "r²SCAN": 2.62, "HSE06": 2.49, "rev-vdW-DF2": 2.6}, {"member": "ZrO2 (P2_1/c)", "note": "HSE06's value rests on elemental Zr, and a hybrid is poorly suited to a metal with partly filled d bands.", "r²SCAN": 4.65, "HSE06": 4.59, "rev-vdW-DF2": 4.47}, {"member": "HfZrO4 (Cmmm)", "note": "HSE06's value rests on elemental Zr, and a hybrid is poorly suited to a metal with partly filled d bands.", "r²SCAN": 4.24, "HSE06": 4.32, "rev-vdW-DF2": 3.74}, {"member": "HfZrO4 (P-1)", "note": "HSE06's value rests on elemental Zr, and a hybrid is poorly suited to a metal with partly filled d bands.", "r²SCAN": 4.72, "HSE06": 4.66, "rev-vdW-DF2": 4.53}, {"member": "ZrO2 (Pca2_1)", "note": "HSE06's value rests on elemental Zr, and a hybrid is poorly suited to a metal with partly filled d bands.", "r²SCAN": 4.61, "HSE06": 4.53, "rev-vdW-DF2": 4.34}, {"member": "HfZrO4 (P2_1)", "note": "HSE06's value rests on elemental Zr, and a hybrid is poorly suited to a metal with partly filled d bands.", "r²SCAN": 4.65, "HSE06": 4.57, "rev-vdW-DF2": 4.42}, {"member": "ZrO2 (P4_2/nmc)", "note": "HSE06's value rests on elemental Zr, and a hybrid is poorly suited to a metal with partly filled d bands. It has no larger supercell.", "r²SCAN": 3.17, "HSE06": 3.16, "rev-vdW-DF2": 3.01}], "agreement": {"margin": 0.1, "all methods": {"on_each_member's_sign": {"agree": 7, "disagree": 0}, "on_each_pair's_order": {"agree": 16, "disagree": 0, "too_close_to_tell": 5}}, "HSE06 against r²SCAN": {"on_each_member's_sign": {"agree": 7, "disagree": 0}, "on_each_pair's_order": {"agree": 16, "disagree": 0, "too_close_to_tell": 5}, "mean_difference": -0.0486, "mean_absolute_difference_as_percent_of_the_mean_size": 1.7, "mean_absolute_difference_in_changes_between_members_as_percent_of_their_mean_size": 8.2}, "rev-vdW-DF2 against r²SCAN": {"on_each_member's_sign": {"agree": 7, "disagree": 0}, "on_each_pair's_order": {"agree": 16, "disagree": 0, "too_close_to_tell": 5}, "mean_difference": -0.221, "mean_absolute_difference_as_percent_of_the_mean_size": 5.4, "mean_absolute_difference_in_changes_between_members_as_percent_of_their_mean_size": 17.7}}}]}